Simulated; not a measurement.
{"title": "K dissolved in W", "series": ["Guests in W, on the host's site", "K in elemental metals, on the host's site"], "method": "Plane-wave PAW DFT in our DFT code, in a neutral periodic cell of the ideal crystal, of fixed size, at 0 K, with no zero-point energy or spin–orbit coupling. The learned potential PET-OMat-S 1.0 proposed starting structures, and gives none of the values. r²SCAN relaxed them with quicker settings: a 2×2×2 k-mesh, a smearing of 0.2 eV, coarser grids, larger cores for a host's late metals, and plane waves that fade out around 390 eV. r²SCAN's energies are single points at those structures, on a 5×5×5 mesh (interpolated from a coarser one) with that cutoff at 390 eV and a search for lower electronic and magnetic states, and are extrapolated from a smearing of 0.1 eV to none. PBEsol, RPBE and optB86b-vdW gave single points on the coarse mesh, with spin only where r²SCAN has moments and with those structures stretched to each one's own lattice, and take r²SCAN's correction for the mesh.", "definitions": "A solution energy is that of putting one guest atom in the crystal, and is positive where that costs energy. The guest comes from body-centred cubic K. A removed host atom joins the host. A relaxation volume is by how much the defect would swell a free crystal, from the cell's pressure. The strain energy is roughly what that swelling would take off the solution energy, and hasn't been taken off. A route's highest saddle includes the making of any vacancy, and so is its activation energy in equilibrium, along its easiest direction. Routes and sites that aren't listed aren't compared, and may be lower.", "known_errors": "These solution energies haven't been checked against measurements. In metals, solutes' activation energies by vacancies were on average 6% off the measured ones, and their differences 74%. That misses our mark for the differences. In tests, a final mesh 1.6 times as dense moved 9 solution energies by 0.03 eV on average (0.9% of their size, and 0.06 eV at most). Cells of twice the size moved 15 solution energies by 0.05 eV on average (1.4% of their size, and 0.19 eV at most). VASP in our DFT code's place moved 9 solution energies by 0.01 eV on average (0.3% of their size, and 0.03 eV at most).", "host": {"name": "W", "structure": "body-centred cubic", "space_group": "Im-3m (229)", "r²SCAN lattice constants, Å": [3.169, 3.169, 3.169], "r²SCAN bulk modulus, GPa": 319, "supercell": "108 sites, at least 13.44 Å from their images"}, "sites": {"on the W site": {"solution energy, eV": {"r²SCAN": 7.89, "PBEsol": 7.11, "RPBE": 7.7, "optB86b-vdW": 6.87}, "agreement": "r²SCAN, PBEsol, RPBE and optB86b-vdW put it from 6.87 to 7.89 eV, a spread of 13% of r²SCAN's value.", "in r²SCAN": {"guest's nearest atoms' distances, Å": {"W": [2.81, 2.81, 2.81, 2.81, 2.81, 2.81, 2.81, 2.81, 3.2, 3.2, 3.2, 3.2, 3.2, 3.2]}, "guest's Bader charge, e": 0.39, "guest's Bader volume, Å³": 11.8, "guest's moment, μB": 0.0, "relaxation volume, Å³": 5.7, "those distances in the perfect crystal, Å": {"W": [2.74, 2.74, 2.74, 2.74, 2.74, 2.74, 2.74, 2.74, 3.17, 3.17, 3.17, 3.17, 3.17, 3.17]}, "guest's distance from the site, Å": 0.0, "largest move of a host atom, Å": 0.07, "strain energy of the fixed cell, eV": 0.02, "atoms around the guest (x y z from it, Å)": "W -1.62 1.62 -1.62; W -1.62 -1.62 -1.62; W 1.62 -1.62 -1.62; W 1.62 1.62 -1.62; W -1.62 -1.62 1.63; W -1.62 1.62 1.63; W 1.62 -1.62 1.62; W 1.62 1.62 1.63; W -3.20 0.00 0.00; W 0.00 0.00 -3.20; W 3.20 0.00 0.00; W 0.00 -3.20 0.00; W 0.00 3.20 0.00; W 0.00 0.00 3.20"}}}, "compared": {"each route's highest saddle over the guest on its lowest site, eV": {"by vacancies": {"r²SCAN": 4.72, "PBEsol": 4.63, "RPBE": 4.25, "optB86b-vdW": 4.48}}}, "run_times": ["r²SCAN relaxation of the perfect supercell, in our DFT code (108 atoms): 88 s on 16 vCPUs (AMD EPYC).", "r²SCAN single points at the full cutoff, on the fine mesh with a search for lower electronic states, and on the coarse mesh, in our DFT code (108 atoms): 677 s on 16 vCPUs (AMD EPYC).", "single points in PBEsol, RPBE, optB86b-vdW, in our DFT code (108 atoms): 211 s on 8 vCPUs (AMD EPYC).", "relaxations of a reference crystal or molecule in each functional, in our DFT code, 4 runs (1 to 2 atoms): 4 to 15 s each on 8 vCPUs (AMD EPYC).", "a search for single sites' forms with the learned potential PET-OMat-S 1.0, which only proposes structures (108 atoms): 50 s on 4 vCPUs (AMD EPYC).", "r²SCAN relaxations of one site, in our DFT code (108 atoms): 176 s on 8 vCPUs (AMD EPYC 9755).", "r²SCAN single points at the full cutoff, on the fine mesh with a search for lower electronic states, and on the coarse mesh, in our DFT code (108 atoms): 42 s on one H100.", "single points in PBEsol, RPBE, optB86b-vdW, in our DFT code (108 atoms): 10 s on one H100."]}